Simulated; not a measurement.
{"formula": "La2AlP3", "space_group": "C2/c", "property": "electric field gradients and quadrupole couplings", "method": {"name": "r²SCAN", "program": "dft", "known_error": "In our tests on 74 crystals, 83 quadrupole couplings of various elements lay typically 10% from the measured ones, and within 25% four times in five, though small ones can be far off."}, "notes": ["The gradients are for atoms at rest. Vzz is the tensor's principal value of largest size. A coupling is the size of eQVzz/h, for the isotope's tabulated quadrupole moment Q (Stone, IAEA, INDC(NDS)-0833, 2021). A site's number counts its element's sites in the structure's order."], "caution": "Some of these results are doubtful; see the notes after them.", "structure": {"cell": {"a": 6.441, "b": 12.911, "c": 14.133, "beta": 94.57}, "sites": [["La", "8f", 0.2312, 0.21, 0.342], ["La", "8f", 0.2459, 0.1008, 0.9276], ["Al", "8f", 0.2261, 0.4967, 0.8433], ["P", "4e", 0, 0.0167, 0.25], ["P", "4e", 0, 0.3964, 0.25], ["P", "8f", 0.1908, 0.3165, 0.8694], ["P", "8f", 0.2335, 0.1029, 0.5234]], "relaxed_in": "r²SCAN", "starting_structure": "a calculated one from the Alexandria database"}, "values": {"sites": {"La1": {"Vzz_1e21_V_per_m2": -7.37, "asymmetry": 0.24, "isotope": "139La", "quadrupole_coupling_size_MHz": 36.7, "highest_NQR_line_MHz": 7.82}, "La2": {"Vzz_1e21_V_per_m2": -7.0, "asymmetry": 0.95, "isotope": "139La", "quadrupole_coupling_size_MHz": 34.9, "highest_NQR_line_MHz": 6.74}, "Al": {"Vzz_1e21_V_per_m2": 1.41, "asymmetry": 0.37, "Vzz_axis": "at 47° to its shortest bond (to P)", "isotope": "27Al", "quadrupole_coupling_size_MHz": 5.01, "highest_NQR_line_MHz": 1.46}, "P1": {"Vzz_1e21_V_per_m2": -0.81, "asymmetry": 0.79}, "P2": {"Vzz_1e21_V_per_m2": -2.16, "asymmetry": 0.66}, "P3": {"Vzz_1e21_V_per_m2": 2.07, "asymmetry": 0.49}, "P4": {"Vzz_1e21_V_per_m2": -2.12, "asymmetry": 0.49}}}, "ground_state": {"method": "r²SCAN", "program": "dft", "energy_above_hull_meV_per_atom": 95, "magnetic_order": "none"}, "notes_on_the_results": {"notes": ["By Löwdin's projections, Al's p orbital along the axis of Vzz holds 0.61 electrons, and the two across it 0.65 each on average. These counts move charge from anions to cations, so they compare only between sites with like neighbours, and to about 0.03 electron. In our tests an imbalance of under 0.2 electron followed the gradient poorly.", "Where the asymmetry is near 1, Vzz's sign and axis say little.", "The remaining notes are on the crystal's structure and ground state.", "At its size, the gap in r²SCAN is typically 20 to 40% too narrow, by our tests, and can be under half the real one."]}, "run_times": {"this_property": ["r²SCAN single point with electric field gradients (24 atoms, 75 k-points): 11 s on 16 vCPUs (AMD EPYC).", "r²SCAN single point (24 atoms, 75 k-points): 18 s on 16 vCPUs (AMD EPYC).", "Together these used 7.7 vCPU-minutes."]}}